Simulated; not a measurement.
{"formula": "Bi4V2O11", "space_group": "Cm", "property": "effective masses", "method": {"name": "r²SCAN without spin–orbit coupling or phonons, as the bare bands' conductivity masses, averaged over each edge's carriers at 300 K", "program": "The DFT code and BoltzTraP2 26.3.1", "known_error": "Without spin–orbit coupling, masses in compounds of Tl, Pb, Bi, Po or At can be far off, and in our tests on two lead chalcogenides were about four times the measured ones or more."}, "notes": ["A carrier's mass is the harmonic mean over directions.", "The distance to the next band is the least at one k-point, among the states within 0.1 eV of the edge.", "Spin–orbit coupling on its heavy atoms can change the masses markedly.", "Coordinates of k are in the reciprocal axes of the conventional cell.", "The remaining notes are on the crystal's structure and ground state.", "With spin–orbit coupling a gap in r²SCAN is usually too narrow, so it needn't be nearer the real one than the gap without."], "caution": "The crystal's structure or ground state is in some doubt; see the notes after the results.", "values": {"electron_mass_mₑ": 2.9, "electron_masses_by_direction_mₑ": {"at 10° from [101]": 1.9, "at 10° from [10−1]": 3.1, "along b": 5.0}, "electron_density_of_states_mass_mₑ": 3.3, "effective_density_of_conduction_states_at_300_K_per_cm3": 1.5e+20, "conduction_bottom_at": "near k = (0, 0.63, 0)", "distance_to_the_next_conduction_band_eV": 0.02, "hole_mass_mₑ": 2.8, "hole_masses_by_direction_mₑ": {"along b": 1.4, "at 16° from the normal to the ab plane": 4.3, "at 16° from a": 9.3}, "hole_density_of_states_mass_mₑ": 3.6, "effective_density_of_valence_states_at_300_K_per_cm3": 1.7e+20, "valence_top_at": "Γ", "distance_to_the_next_valence_band_eV": 0.34}, "structure": {"cell": {"a": 5.679, "b": 15.155, "c": 5.63, "beta": 92.2}, "sites": [["Bi", "4b", 0, 0.1612, 0], ["Bi", "4b", 0.0707, 0.3237, 0.4774], ["V", "2a", 0.0725, 0, 0.5127], ["V", "2a", 0.5022, 0, 0.9422], ["O", "2a", 0.2795, 0, 0.1187], ["O", "2a", 0.3732, 0, 0.6434], ["O", "2a", 0.9185, 0, 0.7547], ["O", "4b", 0.132, 0.3988, 0.9979], ["O", "4b", 0.3007, 0.2471, 0.2247], ["O", "4b", 0.3203, 0.2502, 0.7071], ["O", "4b", 0.4915, 0.4024, 0.3818]], "relaxed_in": "r²SCAN", "starting_structure": "a calculated one from the Materials Project"}, "ground_state": {"method": "r²SCAN", "program": "dft", "energy_above_hull_meV_per_atom": 17, "magnetic_order": "none"}, "notes_on_the_results": {"notes": ["The remaining notes are on the crystal's structure and ground state.", "The crystal's relaxation began in space group P1 with 17 atoms in the primitive cell, and ended within 0.03 Å of the higher symmetry of space group Cm.", "Started from a learned potential's guess instead, DFT relaxes the crystal into another form, with space group P-1 and 14.68 Å³ per atom, which is 6 meV per atom lower.", "Such an estimate is often off by about 10 meV per atom. The estimate rests on a structure that a learned potential relaxed, and DFT didn't.", "Another structure of this formula, one from the Materials Project in space group P2_1/c, lies 11 meV per atom below the crystal.", "Without spin–orbit coupling, a wide gap in r²SCAN of an oxide of Bi is typically within about 10% of the measured edge of absorption."]}, "run_times": {"this_property": ["r²SCAN single point with band energies, 5 runs (17 atoms, 48 k-points): from 15 s (bands at 290 k-points) to 33 s (bands at 320 k-points) on 16 vCPUs (AMD EPYC), summing to 1.9 min.", "r²SCAN single point with band energies (17 atoms, 48 k-points, bands at 1 k-point): 23 s on 4 vCPUs (AMD EPYC).", "BoltzTraP2, band interpolation and Boltzmann transport (17 atoms, 5 bands, 641 irreducible k-points): 14 s on 4 vCPUs (AMD EPYC).", "Together these used 32 vCPU-minutes."]}}